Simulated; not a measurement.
{"formula": "La4SiO8", "space_group": "Pnma", "property": "shifts of the vibrations at Γ with pressure", "method": {"name": "harmonic modes at Γ, from force constants by perturbation theory in r²SCAN, in cells with 2% less and more volume, with the shape and atoms relaxed", "program": "The DFT code, with our own scripts for the modes and their slopes", "known_error": "In our tests on 14 insulators without moments, half of 62 measured slopes, all under 10 cm⁻¹ per GPa, were met within 0.4, and nine in ten within 1.1."}, "notes": ["A Grüneisen parameter is −d ln ν/d ln V, and a slope is that times the frequency over the bulk modulus, both at zero pressure and 0 K.", "Under 50 cm⁻¹ neither a Grüneisen parameter nor a slope counts as a value, since a small error in the forces can change them much.", "In our tests, two codes' Grüneisen parameters differed by up to 0.15 for lines above 170 cm⁻¹, and mostly by up to 0.4 for those from 90 to 150, and none under 90 was compared. For a line near 90 cm⁻¹ that pressure softens fast, they were −5.9 and −4.4.", "Polar modes are taken at their transverse frequencies.", "The remaining notes are on the crystal's structure and ground state.", "The gap in r²SCAN is typically 20 to 30% too narrow, by our tests."], "caution": "Some of these results are doubtful; see the notes after them.", "structure": {"cell": {"a": 18.127, "b": 7.642, "c": 5.795}, "sites": [["La", "4c", 0.0095, 0.25, 0.0124], ["La", "4c", 0.2185, 0.25, 0.0275], ["La", "8d", 0.1053, 0.0085, 0.514], ["Si", "4c", 0.3082, 0.25, 0.4927], ["O", "4c", 0.1166, 0.25, 0.2592], ["O", "4c", 0.1246, 0.25, 0.7688], ["O", "4c", 0.3386, 0.25, 0.7605], ["O", "4c", 0.3764, 0.25, 0.3014], ["O", "8d", 0.0043, 0.5148, 0.26], ["O", "8d", 0.2409, 0.5747, 0.9328]], "relaxed_in": "r²SCAN", "starting_structure": "a guess, made by putting other elements into another crystal's structure, and relaxing or resizing it with learned potentials"}, "values": {"highest_mode_slope_cm-1_per_GPa": 6.1, "highest_mode_gruneisen_parameter": 0.77, "least_gruneisen_parameter_of_modes_from_50_cm-1": null, "modes": [{"frequency_cm-1": 42, "symmetry": "Au", "allowed_in": "neither Raman nor infrared", "gruneisen_parameter": null, "slope_cm-1_per_GPa": null, "kinetic_energy_and_motion": "La 85%"}, {"frequency_cm-1": 43, "symmetry": "B3u", "allowed_in": "infrared", "gruneisen_parameter": null, "slope_cm-1_per_GPa": null, "kinetic_energy_and_motion": "La 89%"}, {"frequency_cm-1": 55, "symmetry": "Ag", "allowed_in": "Raman", "gruneisen_parameter": 0.5, "slope_cm-1_per_GPa": 0.3, "kinetic_energy_and_motion": "La 69%, O 23%"}, {"frequency_cm-1": 58, "symmetry": "B3g", "allowed_in": "Raman", "gruneisen_parameter": 0.3, "slope_cm-1_per_GPa": 0.1, "kinetic_energy_and_motion": "La 82%"}, {"frequency_cm-1": 60, "symmetry": "Au", "allowed_in": "neither Raman nor infrared", "gruneisen_parameter": 0.5, "slope_cm-1_per_GPa": 0.3, "kinetic_energy_and_motion": "La 89%"}, {"frequency_cm-1": 69, "symmetry": "B2u", "allowed_in": "infrared", "gruneisen_parameter": 7.1, "slope_cm-1_per_GPa": 4.2, "kinetic_energy_and_motion": "La 85%"}, {"frequency_cm-1": 71, "symmetry": "B1u", "allowed_in": "infrared", "gruneisen_parameter": 10.4, "slope_cm-1_per_GPa": 6.4, "kinetic_energy_and_motion": "La 67%, O 28%"}, {"frequency_cm-1": 82, "symmetry": "B1g", "allowed_in": "Raman", "gruneisen_parameter": 1.5, "slope_cm-1_per_GPa": 1.1, "kinetic_energy_and_motion": "La 91%"}, {"frequency_cm-1": 82, "symmetry": "B2g", "allowed_in": "Raman", "gruneisen_parameter": 1.4, "slope_cm-1_per_GPa": 1.0, "kinetic_energy_and_motion": "La 93%"}, {"frequency_cm-1": 86, "symmetry": "Ag", "allowed_in": "Raman", "gruneisen_parameter": 4.7, "slope_cm-1_per_GPa": 3.5, "kinetic_energy_and_motion": "O 56%, La 35%"}, {"frequency_cm-1": 91, "symmetry": "B2u", "allowed_in": "infrared", "gruneisen_parameter": 1.4, "slope_cm-1_per_GPa": 1.1, "kinetic_energy_and_motion": "La 96%"}, {"frequency_cm-1": 94, "symmetry": "B2g", "allowed_in": "Raman", "gruneisen_parameter": 0.0, "slope_cm-1_per_GPa": 0.0, "kinetic_energy_and_motion": "La 87%"}, {"frequency_cm-1": 100, "symmetry": "B1u", "allowed_in": "infrared", "gruneisen_parameter": 1.7, "slope_cm-1_per_GPa": 1.4, "kinetic_energy_and_motion": "La 52%, O 40%"}, {"frequency_cm-1": 105, "symmetry": "B1g", "allowed_in": "Raman", "gruneisen_parameter": 0.5, "slope_cm-1_per_GPa": 0.5, "kinetic_energy_and_motion": "La 92%"}, {"frequency_cm-1": 108, "symmetry": "B3g", "allowed_in": "Raman", "gruneisen_parameter": 1.9, "slope_cm-1_per_GPa": 1.8, "kinetic_energy_and_motion": "La 97%"}, {"frequency_cm-1": 113, "symmetry": "B1u", "allowed_in": "infrared", "gruneisen_parameter": 0.2, "slope_cm-1_per_GPa": 0.2, "kinetic_energy_and_motion": "La 86%"}, {"frequency_cm-1": 113, "symmetry": "Ag", "allowed_in": "Raman", "gruneisen_parameter": 1.3, "slope_cm-1_per_GPa": 1.3, "kinetic_energy_and_motion": "La 80%, O 19%"}, {"frequency_cm-1": 114, "symmetry": "B1g", "allowed_in": "Raman", "gruneisen_parameter": 2.0, "slope_cm-1_per_GPa": 2.0, "kinetic_energy_and_motion": "La 91%"}, {"frequency_cm-1": 114, "symmetry": "B3u", "allowed_in": "infrared", "gruneisen_parameter": 2.2, "slope_cm-1_per_GPa": 2.2, "kinetic_energy_and_motion": "La 82%"}, {"frequency_cm-1": 115, "symmetry": "Au", "allowed_in": "neither Raman nor infrared", "gruneisen_parameter": 1.0, "slope_cm-1_per_GPa": 1.0, "kinetic_energy_and_motion": "La 80%, O 19%"}, {"frequency_cm-1": 118, "symmetry": "B3g", "allowed_in": "Raman", "gruneisen_parameter": 1.4, "slope_cm-1_per_GPa": 1.5, "kinetic_energy_and_motion": "La 98%"}, {"frequency_cm-1": 120, "symmetry": "B2u", "allowed_in": "infrared", "gruneisen_parameter": 1.1, "slope_cm-1_per_GPa": 1.2, "kinetic_energy_and_motion": "La 91%"}, {"frequency_cm-1": 122, "symmetry": "Au", "allowed_in": "neither Raman nor infrared", "gruneisen_parameter": 1.1, "slope_cm-1_per_GPa": 1.2, "kinetic_energy_and_motion": "La 86%"}, {"frequency_cm-1": 124, "symmetry": "B2g", "allowed_in": "Raman", "gruneisen_parameter": 0.9, "slope_cm-1_per_GPa": 1.0, "kinetic_energy_and_motion": "La 77%, O 18%"}, {"frequency_cm-1": 125, "symmetry": "B1u", "allowed_in": "infrared", "gruneisen_parameter": null, "slope_cm-1_per_GPa": null, "kinetic_energy_and_motion": "La 69%, O 28%"}, {"frequency_cm-1": 125, "symmetry": "B3u", "allowed_in": "infrared", "gruneisen_parameter": 3.0, "slope_cm-1_per_GPa": 3.2, "kinetic_energy_and_motion": "La 80%"}, {"frequency_cm-1": 127, "symmetry": "Au", "allowed_in": "neither Raman nor infrared", "gruneisen_parameter": 1.2, "slope_cm-1_per_GPa": 1.3, "kinetic_energy_and_motion": "La 96%"}, {"frequency_cm-1": 128, "symmetry": "B2g", "allowed_in": "Raman", "gruneisen_parameter": 1.0, "slope_cm-1_per_GPa": 1.1, "kinetic_energy_and_motion": "La 90%"}, {"frequency_cm-1": 129, "symmetry": "B3g", "allowed_in": "Raman", "gruneisen_parameter": 2.6, "slope_cm-1_per_GPa": 2.9, "kinetic_energy_and_motion": "La 96%"}, {"frequency_cm-1": 129, "symmetry": "Ag", "allowed_in": "Raman", "gruneisen_parameter": 1.2, "slope_cm-1_per_GPa": 1.3, "kinetic_energy_and_motion": "La 93%"}, {"frequency_cm-1": 129, "symmetry": "B2u", "allowed_in": "infrared", "gruneisen_parameter": 1.3, "slope_cm-1_per_GPa": 1.5, "kinetic_energy_and_motion": "La 98%"}, {"frequency_cm-1": 137, "symmetry": "Ag", "allowed_in": "Raman", "gruneisen_parameter": 1.0, "slope_cm-1_per_GPa": 1.2, "kinetic_energy_and_motion": "La 86%"}, {"frequency_cm-1": 138, "symmetry": "B1g", "allowed_in": "Raman", "gruneisen_parameter": 1.7, "slope_cm-1_per_GPa": 2.0, "kinetic_energy_and_motion": "La 65%, O 33%"}, {"frequency_cm-1": 142, "symmetry": "B1g", "allowed_in": "Raman", "gruneisen_parameter": 2.6, "slope_cm-1_per_GPa": 3.2, "kinetic_energy_and_motion": "O 63%, La 36%; turns SiO₄ groups"}, {"frequency_cm-1": 146, "symmetry": "B3u", "allowed_in": "infrared", "gruneisen_parameter": 2.0, "slope_cm-1_per_GPa": 2.5, "kinetic_energy_and_motion": "La 49%, O 38%"}, {"frequency_cm-1": 146, "symmetry": "B1u", "allowed_in": "infrared", "gruneisen_parameter": 1.2, "slope_cm-1_per_GPa": 1.6, "kinetic_energy_and_motion": "La 96%"}, {"frequency_cm-1": 146, "symmetry": "Au", "allowed_in": "neither Raman nor infrared", "gruneisen_parameter": 2.3, "slope_cm-1_per_GPa": 2.9, "kinetic_energy_and_motion": "O 83%, La 17%; turns SiO₄ groups"}, {"frequency_cm-1": 151, "symmetry": "Ag", "allowed_in": "Raman", "gruneisen_parameter": 1.5, "slope_cm-1_per_GPa": 2.0, "kinetic_energy_and_motion": "La 48%, O 40%"}, {"frequency_cm-1": 153, "symmetry": "B2g", "allowed_in": "Raman", "gruneisen_parameter": 0.9, "slope_cm-1_per_GPa": 1.2, "kinetic_energy_and_motion": "La 73%, O 25%"}, {"frequency_cm-1": 162, "symmetry": "B1u", "allowed_in": "infrared", "gruneisen_parameter": 2.1, "slope_cm-1_per_GPa": 3.0, "kinetic_energy_and_motion": "O 65%, Si 21%; shifts SiO₄ groups"}, {"frequency_cm-1": 165, "symmetry": "B3u", "allowed_in": "infrared", "gruneisen_parameter": 1.1, "slope_cm-1_per_GPa": 1.6, "kinetic_energy_and_motion": "La 83%, O 15%"}, {"frequency_cm-1": 169, "symmetry": "Ag", "allowed_in": "Raman", "gruneisen_parameter": 1.6, "slope_cm-1_per_GPa": 2.3, "kinetic_energy_and_motion": "La 75%, O 21%"}, {"frequency_cm-1": 174, "symmetry": "B2u", "allowed_in": "infrared", "gruneisen_parameter": 3.74, "slope_cm-1_per_GPa": 5.7, "kinetic_energy_and_motion": "O 59%, Si 24%, La 17%; shifts SiO₄ groups"}, {"frequency_cm-1": 176, "symmetry": "B3g", "allowed_in": "Raman", "gruneisen_parameter": 3.74, "slope_cm-1_per_GPa": 5.8, "kinetic_energy_and_motion": "O 57%, Si 24%, La 19%; shifts SiO₄ groups"}, {"frequency_cm-1": 178, "symmetry": "B3u", "allowed_in": "infrared", "gruneisen_parameter": null, "slope_cm-1_per_GPa": null, "kinetic_energy_and_motion": "O 55%, La 38%"}, {"frequency_cm-1": 180, "symmetry": "Ag", "allowed_in": "Raman", "gruneisen_parameter": 1.4, "slope_cm-1_per_GPa": 2.2, "kinetic_energy_and_motion": "La 64%, O 27%"}, {"frequency_cm-1": 183, "symmetry": "B3g", "allowed_in": "Raman", "gruneisen_parameter": 3.19, "slope_cm-1_per_GPa": 5.1, "kinetic_energy_and_motion": "O 73%, La 27%; turns SiO₄ groups"}, {"frequency_cm-1": 183, "symmetry": "B2g", "allowed_in": "Raman", "gruneisen_parameter": 2.38, "slope_cm-1_per_GPa": 3.8, "kinetic_energy_and_motion": "La 77%, O 18%"}, {"frequency_cm-1": 184, "symmetry": "B1u", "allowed_in": "infrared", "gruneisen_parameter": 1.33, "slope_cm-1_per_GPa": 2.1, "kinetic_energy_and_motion": "O 69%, La 25%; stretches La–O"}, {"frequency_cm-1": 186, "symmetry": "B1g", "allowed_in": "Raman", "gruneisen_parameter": 4.01, "slope_cm-1_per_GPa": 6.5, "kinetic_energy_and_motion": "O 71%, La 16%; stretches La–O"}, {"frequency_cm-1": 187, "symmetry": "Ag", "allowed_in": "Raman", "gruneisen_parameter": null, "slope_cm-1_per_GPa": null, "kinetic_energy_and_motion": "O 62%, La 34%; stretches La–O"}, {"frequency_cm-1": 189, "symmetry": "Au", "allowed_in": "neither Raman nor infrared", "gruneisen_parameter": 4.21, "slope_cm-1_per_GPa": 7.0, "kinetic_energy_and_motion": "O 77%; stretches La–O"}, {"frequency_cm-1": 190, "symmetry": "B2g", "allowed_in": "Raman", "gruneisen_parameter": null, "slope_cm-1_per_GPa": null, "kinetic_energy_and_motion": "La 52%, O 40%"}, {"frequency_cm-1": 193, "symmetry": "B2u", "allowed_in": "infrared", "gruneisen_parameter": 3.12, "slope_cm-1_per_GPa": 5.3, "kinetic_energy_and_motion": "O 90%; turns SiO₄ groups"}, {"frequency_cm-1": 195, "symmetry": "Au", "allowed_in": "neither Raman nor infrared", "gruneisen_parameter": 2.74, "slope_cm-1_per_GPa": 4.7, "kinetic_energy_and_motion": "O 74%, Si 16%"}, {"frequency_cm-1": 197, "symmetry": "B2g", "allowed_in": "Raman", "gruneisen_parameter": 1.45, "slope_cm-1_per_GPa": 2.5, "kinetic_energy_and_motion": "O 46%, La 39%"}, {"frequency_cm-1": 199, "symmetry": "B1g", "allowed_in": "Raman", "gruneisen_parameter": 1.88, "slope_cm-1_per_GPa": 3.3, "kinetic_energy_and_motion": "O 67%, La 22%"}, {"frequency_cm-1": 202, "symmetry": "B3u", "allowed_in": "infrared", "gruneisen_parameter": 1.02, "slope_cm-1_per_GPa": 1.8, "kinetic_energy_and_motion": "La 90%"}, {"frequency_cm-1": 211, "symmetry": "B3u", "allowed_in": "infrared", "gruneisen_parameter": 1.54, "slope_cm-1_per_GPa": 2.8, "kinetic_energy_and_motion": "O 55%, La 30%; shifts SiO₄ groups"}, {"frequency_cm-1": 213, "symmetry": "B1u", "allowed_in": "infrared", "gruneisen_parameter": 1.05, "slope_cm-1_per_GPa": 2.0, "kinetic_energy_and_motion": "La 95%"}, {"frequency_cm-1": 215, "symmetry": "B3g", "allowed_in": "Raman", "gruneisen_parameter": 1.64, "slope_cm-1_per_GPa": 3.1, "kinetic_energy_and_motion": "O 99%; turns SiO₄ groups"}, {"frequency_cm-1": 217, "symmetry": "B1u", "allowed_in": "infrared", "gruneisen_parameter": 1.09, "slope_cm-1_per_GPa": 2.1, "kinetic_energy_and_motion": "La 78%, O 22%"}, {"frequency_cm-1": 218, "symmetry": "B2g", "allowed_in": "Raman", "gruneisen_parameter": 0.73, "slope_cm-1_per_GPa": 1.4, "kinetic_energy_and_motion": "La 66%, O 28%"}, {"frequency_cm-1": 219, "symmetry": "B1g", "allowed_in": "Raman", "gruneisen_parameter": 1.85, "slope_cm-1_per_GPa": 3.5, "kinetic_energy_and_motion": "La 73%, O 23%"}, {"frequency_cm-1": 220, "symmetry": "B2u", "allowed_in": "infrared", "gruneisen_parameter": 1.78, "slope_cm-1_per_GPa": 3.4, "kinetic_energy_and_motion": "O 97%; turns SiO₄ groups"}, {"frequency_cm-1": 222, "symmetry": "B3g", "allowed_in": "Raman", "gruneisen_parameter": 1.53, "slope_cm-1_per_GPa": 3.0, "kinetic_energy_and_motion": "La 67%, O 33%"}, {"frequency_cm-1": 223, "symmetry": "Ag", "allowed_in": "Raman", "gruneisen_parameter": 0.72, "slope_cm-1_per_GPa": 1.4, "kinetic_energy_and_motion": "La 93%"}, {"frequency_cm-1": 230, "symmetry": "B3u", "allowed_in": "infrared", "gruneisen_parameter": 1.06, "slope_cm-1_per_GPa": 2.1, "kinetic_energy_and_motion": "O 57%, La 40%"}, {"frequency_cm-1": 239, "symmetry": "B2g", "allowed_in": "Raman", "gruneisen_parameter": 0.95, "slope_cm-1_per_GPa": 2.0, "kinetic_energy_and_motion": "O 66%, La 18%, Si 17%"}, {"frequency_cm-1": 265, "symmetry": "B3u", "allowed_in": "infrared", "gruneisen_parameter": 1.76, "slope_cm-1_per_GPa": 4.1, "kinetic_energy_and_motion": "O 91%; stretches La–O"}, {"frequency_cm-1": 266, "symmetry": "B1u", "allowed_in": "infrared", "gruneisen_parameter": 1.87, "slope_cm-1_per_GPa": 4.4, "kinetic_energy_and_motion": "O 91%; stretches La–O"}, {"frequency_cm-1": 270, "symmetry": "B2g", "allowed_in": "Raman", "gruneisen_parameter": 1.4, "slope_cm-1_per_GPa": 3.3, "kinetic_energy_and_motion": "O 97%; stretches La–O"}, {"frequency_cm-1": 271, "symmetry": "Ag", "allowed_in": "Raman", "gruneisen_parameter": 1.56, "slope_cm-1_per_GPa": 3.7, "kinetic_energy_and_motion": "O 96%; stretches La–O"}, {"frequency_cm-1": 273, "symmetry": "B3g", "allowed_in": "Raman", "gruneisen_parameter": 1.6, "slope_cm-1_per_GPa": 3.8, "kinetic_energy_and_motion": "O 95%; stretches La–O"}, {"frequency_cm-1": 273, "symmetry": "Ag", "allowed_in": "Raman", "gruneisen_parameter": 1.54, "slope_cm-1_per_GPa": 3.7, "kinetic_energy_and_motion": "O 94%; stretches La–O"}, {"frequency_cm-1": 274, "symmetry": "B1g", "allowed_in": "Raman", "gruneisen_parameter": 1.65, "slope_cm-1_per_GPa": 4.0, "kinetic_energy_and_motion": "O 95%; stretches La–O"}, {"frequency_cm-1": 277, "symmetry": "Au", "allowed_in": "neither Raman nor infrared", "gruneisen_parameter": 1.81, "slope_cm-1_per_GPa": 4.4, "kinetic_energy_and_motion": "O 92%; stretches La–O"}, {"frequency_cm-1": 278, "symmetry": "B2g", "allowed_in": "Raman", "gruneisen_parameter": 1.64, "slope_cm-1_per_GPa": 4.0, "kinetic_energy_and_motion": "O 89%; stretches La–O"}, {"frequency_cm-1": 279, "symmetry": "B2u", "allowed_in": "infrared", "gruneisen_parameter": 1.75, "slope_cm-1_per_GPa": 4.3, "kinetic_energy_and_motion": "O 92%; stretches La–O"}, {"frequency_cm-1": 286, "symmetry": "B3u", "allowed_in": "infrared", "gruneisen_parameter": 1.43, "slope_cm-1_per_GPa": 3.6, "kinetic_energy_and_motion": "O 90%; stretches La–O"}, {"frequency_cm-1": 287, "symmetry": "B1g", "allowed_in": "Raman", "gruneisen_parameter": 1.2, "slope_cm-1_per_GPa": 3.0, "kinetic_energy_and_motion": "O 100%; stretches La–O"}, {"frequency_cm-1": 289, "symmetry": "B1u", "allowed_in": "infrared", "gruneisen_parameter": 1.51, "slope_cm-1_per_GPa": 3.8, "kinetic_energy_and_motion": "O 91%; stretches La–O"}, {"frequency_cm-1": 291, "symmetry": "Au", "allowed_in": "neither Raman nor infrared", "gruneisen_parameter": 1.3, "slope_cm-1_per_GPa": 3.3, "kinetic_energy_and_motion": "O 95%; stretches La–O"}, {"frequency_cm-1": 291, "symmetry": "B3g", "allowed_in": "Raman", "gruneisen_parameter": 1.4, "slope_cm-1_per_GPa": 3.6, "kinetic_energy_and_motion": "O 98%; stretches La–O"}, {"frequency_cm-1": 292, "symmetry": "B2u", "allowed_in": "infrared", "gruneisen_parameter": 1.32, "slope_cm-1_per_GPa": 3.4, "kinetic_energy_and_motion": "O 96%; stretches La–O"}, {"frequency_cm-1": 311, "symmetry": "Au", "allowed_in": "neither Raman nor infrared", "gruneisen_parameter": 1.61, "slope_cm-1_per_GPa": 4.4, "kinetic_energy_and_motion": "O 92%; stretches La–O"}, {"frequency_cm-1": 311, "symmetry": "B2u", "allowed_in": "infrared", "gruneisen_parameter": 1.63, "slope_cm-1_per_GPa": 4.4, "kinetic_energy_and_motion": "O 92%; stretches La–O"}, {"frequency_cm-1": 312, "symmetry": "Ag", "allowed_in": "Raman", "gruneisen_parameter": 1.65, "slope_cm-1_per_GPa": 4.5, "kinetic_energy_and_motion": "O 98%; stretches La–O"}, {"frequency_cm-1": 313, "symmetry": "B2g", "allowed_in": "Raman", "gruneisen_parameter": 1.63, "slope_cm-1_per_GPa": 4.5, "kinetic_energy_and_motion": "O 97%; stretches La–O"}, {"frequency_cm-1": 326, "symmetry": "B3u", "allowed_in": "infrared", "gruneisen_parameter": 1.18, "slope_cm-1_per_GPa": 3.4, "kinetic_energy_and_motion": "O 94%; stretches La–O"}, {"frequency_cm-1": 332, "symmetry": "B2u", "allowed_in": "infrared", "gruneisen_parameter": 1.32, "slope_cm-1_per_GPa": 3.8, "kinetic_energy_and_motion": "O 100%; stretches La–O"}, {"frequency_cm-1": 334, "symmetry": "Au", "allowed_in": "neither Raman nor infrared", "gruneisen_parameter": 1.24, "slope_cm-1_per_GPa": 3.6, "kinetic_energy_and_motion": "O 99%; stretches La–O"}, {"frequency_cm-1": 343, "symmetry": "B1u", "allowed_in": "infrared", "gruneisen_parameter": 1.0, "slope_cm-1_per_GPa": 3.0, "kinetic_energy_and_motion": "O 95%; stretches La–O"}, {"frequency_cm-1": 355, "symmetry": "Ag", "allowed_in": "Raman", "gruneisen_parameter": 0.82, "slope_cm-1_per_GPa": 2.5, "kinetic_energy_and_motion": "O 100%; bends SiO₄ groups"}, {"frequency_cm-1": 358, "symmetry": "B2g", "allowed_in": "Raman", "gruneisen_parameter": 0.68, "slope_cm-1_per_GPa": 2.1, "kinetic_energy_and_motion": "O 93%; bends SiO₄ groups"}, {"frequency_cm-1": 359, "symmetry": "Au", "allowed_in": "neither Raman nor infrared", "gruneisen_parameter": 0.75, "slope_cm-1_per_GPa": 2.4, "kinetic_energy_and_motion": "O 100%; bends SiO₄ groups"}, {"frequency_cm-1": 360, "symmetry": "B1g", "allowed_in": "Raman", "gruneisen_parameter": 0.74, "slope_cm-1_per_GPa": 2.3, "kinetic_energy_and_motion": "O 100%; bends SiO₄ groups"}, {"frequency_cm-1": 361, "symmetry": "B1u", "allowed_in": "infrared", "gruneisen_parameter": 0.93, "slope_cm-1_per_GPa": 2.9, "kinetic_energy_and_motion": "O 96%; stretches La–O"}, {"frequency_cm-1": 363, "symmetry": "B3u", "allowed_in": "infrared", "gruneisen_parameter": 1.6, "slope_cm-1_per_GPa": 5.1, "kinetic_energy_and_motion": "O 97%; stretches La–O"}, {"frequency_cm-1": 366, "symmetry": "B1u", "allowed_in": "infrared", "gruneisen_parameter": 1.55, "slope_cm-1_per_GPa": 5.0, "kinetic_energy_and_motion": "O 97%; stretches La–O"}, {"frequency_cm-1": 374, "symmetry": "B3g", "allowed_in": "Raman", "gruneisen_parameter": 1.1, "slope_cm-1_per_GPa": 3.6, "kinetic_energy_and_motion": "O 98%; stretches La–O"}, {"frequency_cm-1": 381, "symmetry": "B1g", "allowed_in": "Raman", "gruneisen_parameter": 1.28, "slope_cm-1_per_GPa": 4.3, "kinetic_energy_and_motion": "O 97%; stretches La–O"}, {"frequency_cm-1": 386, "symmetry": "B2u", "allowed_in": "infrared", "gruneisen_parameter": 0.87, "slope_cm-1_per_GPa": 2.9, "kinetic_energy_and_motion": "O 100%; bends SiO₄ groups"}, {"frequency_cm-1": 388, "symmetry": "B3u", "allowed_in": "infrared", "gruneisen_parameter": 0.85, "slope_cm-1_per_GPa": 2.9, "kinetic_energy_and_motion": "O 98%; stretches La–O"}, {"frequency_cm-1": 389, "symmetry": "B3g", "allowed_in": "Raman", "gruneisen_parameter": 1.15, "slope_cm-1_per_GPa": 3.9, "kinetic_energy_and_motion": "O 100%; stretches La–O"}, {"frequency_cm-1": 394, "symmetry": "Ag", "allowed_in": "Raman", "gruneisen_parameter": 0.97, "slope_cm-1_per_GPa": 3.3, "kinetic_energy_and_motion": "O 96%; stretches La–O"}, {"frequency_cm-1": 398, "symmetry": "B2g", "allowed_in": "Raman", "gruneisen_parameter": 1.16, "slope_cm-1_per_GPa": 4.0, "kinetic_energy_and_motion": "O 98%; stretches La–O"}, {"frequency_cm-1": 401, "symmetry": "B3g", "allowed_in": "Raman", "gruneisen_parameter": 0.78, "slope_cm-1_per_GPa": 2.7, "kinetic_energy_and_motion": "O 93%; stretches La–O"}, {"frequency_cm-1": 401, "symmetry": "B1g", "allowed_in": "Raman", "gruneisen_parameter": 1.0, "slope_cm-1_per_GPa": 3.5, "kinetic_energy_and_motion": "O 94%; stretches La–O"}, {"frequency_cm-1": 406, "symmetry": "B3u", "allowed_in": "infrared", "gruneisen_parameter": 0.72, "slope_cm-1_per_GPa": 2.5, "kinetic_energy_and_motion": "O 82%; stretches La–O"}, {"frequency_cm-1": 418, "symmetry": "Ag", "allowed_in": "Raman", "gruneisen_parameter": 1.26, "slope_cm-1_per_GPa": 4.6, "kinetic_energy_and_motion": "O 95%; stretches La–O"}, {"frequency_cm-1": 425, "symmetry": "B2g", "allowed_in": "Raman", "gruneisen_parameter": 1.14, "slope_cm-1_per_GPa": 4.2, "kinetic_energy_and_motion": "O 99%; stretches La–O"}, {"frequency_cm-1": 455, "symmetry": "B2u", "allowed_in": "infrared", "gruneisen_parameter": 0.57, "slope_cm-1_per_GPa": 2.3, "kinetic_energy_and_motion": "O 82%, Si 17%; bends SiO₄ groups"}, {"frequency_cm-1": 459, "symmetry": "Au", "allowed_in": "neither Raman nor infrared", "gruneisen_parameter": 0.78, "slope_cm-1_per_GPa": 3.1, "kinetic_energy_and_motion": "O 82%, Si 17%; bends SiO₄ groups"}, {"frequency_cm-1": 464, "symmetry": "B3g", "allowed_in": "Raman", "gruneisen_parameter": 0.55, "slope_cm-1_per_GPa": 2.2, "kinetic_energy_and_motion": "O 91%; stretches La–O"}, {"frequency_cm-1": 468, "symmetry": "B1g", "allowed_in": "Raman", "gruneisen_parameter": 0.71, "slope_cm-1_per_GPa": 2.9, "kinetic_energy_and_motion": "O 89%; stretches La–O"}, {"frequency_cm-1": 476, "symmetry": "B1u", "allowed_in": "infrared", "gruneisen_parameter": 0.16, "slope_cm-1_per_GPa": 0.7, "kinetic_energy_and_motion": "O 73%, Si 26%; bends SiO₄ groups"}, {"frequency_cm-1": 477, "symmetry": "Ag", "allowed_in": "Raman", "gruneisen_parameter": 0.22, "slope_cm-1_per_GPa": 0.9, "kinetic_energy_and_motion": "O 74%, Si 25%; bends SiO₄ groups"}, {"frequency_cm-1": 488, "symmetry": "Ag", "allowed_in": "Raman", "gruneisen_parameter": 0.4, "slope_cm-1_per_GPa": 1.7, "kinetic_energy_and_motion": "O 76%, Si 23%; bends SiO₄ groups"}, {"frequency_cm-1": 490, "symmetry": "B3u", "allowed_in": "infrared", "gruneisen_parameter": 0.33, "slope_cm-1_per_GPa": 1.4, "kinetic_energy_and_motion": "O 77%, Si 21%; bends SiO₄ groups"}, {"frequency_cm-1": 491, "symmetry": "B2g", "allowed_in": "Raman", "gruneisen_parameter": 0.32, "slope_cm-1_per_GPa": 1.4, "kinetic_energy_and_motion": "O 76%, Si 23%; bends SiO₄ groups"}, {"frequency_cm-1": 493, "symmetry": "B1u", "allowed_in": "infrared", "gruneisen_parameter": 0.49, "slope_cm-1_per_GPa": 2.1, "kinetic_energy_and_motion": "O 79%, Si 20%; bends SiO₄ groups"}, {"frequency_cm-1": 504, "symmetry": "B3u", "allowed_in": "infrared", "gruneisen_parameter": 0.83, "slope_cm-1_per_GPa": 3.6, "kinetic_energy_and_motion": "O 96%; stretches La–O"}, {"frequency_cm-1": 507, "symmetry": "B1u", "allowed_in": "infrared", "gruneisen_parameter": 0.74, "slope_cm-1_per_GPa": 3.3, "kinetic_energy_and_motion": "O 93%; stretches La–O"}, {"frequency_cm-1": 514, "symmetry": "B2g", "allowed_in": "Raman", "gruneisen_parameter": 0.57, "slope_cm-1_per_GPa": 2.6, "kinetic_energy_and_motion": "O 91%; bends SiO₄ groups"}, {"frequency_cm-1": 516, "symmetry": "B1g", "allowed_in": "Raman", "gruneisen_parameter": 0.6, "slope_cm-1_per_GPa": 2.7, "kinetic_energy_and_motion": "O 92%; stretches La–O"}, {"frequency_cm-1": 522, "symmetry": "B3g", "allowed_in": "Raman", "gruneisen_parameter": 0.66, "slope_cm-1_per_GPa": 3.0, "kinetic_energy_and_motion": "O 87%; bends SiO₄ groups"}, {"frequency_cm-1": 524, "symmetry": "B3u", "allowed_in": "infrared", "gruneisen_parameter": 0.54, "slope_cm-1_per_GPa": 2.5, "kinetic_energy_and_motion": "O 89%; bends SiO₄ groups"}, {"frequency_cm-1": 530, "symmetry": "Au", "allowed_in": "neither Raman nor infrared", "gruneisen_parameter": 0.67, "slope_cm-1_per_GPa": 3.1, "kinetic_energy_and_motion": "O 95%; stretches La–O"}, {"frequency_cm-1": 533, "symmetry": "Ag", "allowed_in": "Raman", "gruneisen_parameter": 1.03, "slope_cm-1_per_GPa": 4.8, "kinetic_energy_and_motion": "O 95%; stretches La–O"}, {"frequency_cm-1": 534, "symmetry": "B2u", "allowed_in": "infrared", "gruneisen_parameter": 0.68, "slope_cm-1_per_GPa": 3.2, "kinetic_energy_and_motion": "O 91%; stretches La–O"}, {"frequency_cm-1": 535, "symmetry": "B2g", "allowed_in": "Raman", "gruneisen_parameter": 0.95, "slope_cm-1_per_GPa": 4.4, "kinetic_energy_and_motion": "O 94%; stretches La–O"}, {"frequency_cm-1": 542, "symmetry": "B1u", "allowed_in": "infrared", "gruneisen_parameter": 1.05, "slope_cm-1_per_GPa": 5.0, "kinetic_energy_and_motion": "O 94%; stretches La–O"}, {"frequency_cm-1": 550, "symmetry": "Ag", "allowed_in": "Raman", "gruneisen_parameter": 0.72, "slope_cm-1_per_GPa": 3.4, "kinetic_energy_and_motion": "O 98%; stretches La–O"}, {"frequency_cm-1": 552, "symmetry": "B1u", "allowed_in": "infrared", "gruneisen_parameter": 0.71, "slope_cm-1_per_GPa": 3.4, "kinetic_energy_and_motion": "O 93%; stretches La–O"}, {"frequency_cm-1": 563, "symmetry": "B2g", "allowed_in": "Raman", "gruneisen_parameter": 0.69, "slope_cm-1_per_GPa": 3.4, "kinetic_energy_and_motion": "O 90%; stretches La–O"}, {"frequency_cm-1": 563, "symmetry": "B3u", "allowed_in": "infrared", "gruneisen_parameter": 0.81, "slope_cm-1_per_GPa": 4.0, "kinetic_energy_and_motion": "O 90%; stretches La–O"}, {"frequency_cm-1": 801, "symmetry": "B1u", "allowed_in": "infrared", "gruneisen_parameter": 0.74, "slope_cm-1_per_GPa": 5.2, "kinetic_energy_and_motion": "O 99%; stretches Si–O symmetrically"}, {"frequency_cm-1": 801, "symmetry": "Ag", "allowed_in": "Raman", "gruneisen_parameter": 0.74, "slope_cm-1_per_GPa": 5.2, "kinetic_energy_and_motion": "O 99%; stretches Si–O symmetrically"}, {"frequency_cm-1": 802, "symmetry": "B3u", "allowed_in": "infrared", "gruneisen_parameter": 0.78, "slope_cm-1_per_GPa": 5.5, "kinetic_energy_and_motion": "O 98%; stretches Si–O symmetrically"}, {"frequency_cm-1": 803, "symmetry": "B2g", "allowed_in": "Raman", "gruneisen_parameter": 0.78, "slope_cm-1_per_GPa": 5.4, "kinetic_energy_and_motion": "O 98%; stretches Si–O symmetrically"}, {"frequency_cm-1": 820, "symmetry": "B3u", "allowed_in": "infrared", "gruneisen_parameter": 0.83, "slope_cm-1_per_GPa": 5.9, "kinetic_energy_and_motion": "O 55%, Si 45%; stretches Si–O antisymmetrically"}, {"frequency_cm-1": 830, "symmetry": "Ag", "allowed_in": "Raman", "gruneisen_parameter": 0.75, "slope_cm-1_per_GPa": 5.4, "kinetic_energy_and_motion": "O 54%, Si 45%; stretches Si–O antisymmetrically"}, {"frequency_cm-1": 833, "symmetry": "B1u", "allowed_in": "infrared", "gruneisen_parameter": 0.74, "slope_cm-1_per_GPa": 5.4, "kinetic_energy_and_motion": "O 54%, Si 45%; stretches Si–O antisymmetrically"}, {"frequency_cm-1": 835, "symmetry": "B2g", "allowed_in": "Raman", "gruneisen_parameter": 0.81, "slope_cm-1_per_GPa": 5.9, "kinetic_energy_and_motion": "O 54%, Si 46%; stretches Si–O antisymmetrically"}, {"frequency_cm-1": 843, "symmetry": "B2u", "allowed_in": "infrared", "gruneisen_parameter": 0.46, "slope_cm-1_per_GPa": 3.4, "kinetic_energy_and_motion": "O 55%, Si 45%; stretches Si–O antisymmetrically"}, {"frequency_cm-1": 843, "symmetry": "B3g", "allowed_in": "Raman", "gruneisen_parameter": 0.46, "slope_cm-1_per_GPa": 3.4, "kinetic_energy_and_motion": "O 55%, Si 45%; stretches Si–O antisymmetrically"}, {"frequency_cm-1": 870, "symmetry": "Ag", "allowed_in": "Raman", "gruneisen_parameter": 0.73, "slope_cm-1_per_GPa": 5.6, "kinetic_energy_and_motion": "O 52%, Si 47%; stretches Si–O antisymmetrically"}, {"frequency_cm-1": 870, "symmetry": "B1u", "allowed_in": "infrared", "gruneisen_parameter": 0.72, "slope_cm-1_per_GPa": 5.5, "kinetic_energy_and_motion": "O 53%, Si 47%; stretches Si–O antisymmetrically"}, {"frequency_cm-1": 870, "symmetry": "Au", "allowed_in": "neither Raman nor infrared", "gruneisen_parameter": 0.41, "slope_cm-1_per_GPa": 3.1, "kinetic_energy_and_motion": "O 53%, Si 46%; stretches Si–O antisymmetrically"}, {"frequency_cm-1": 871, "symmetry": "B1g", "allowed_in": "Raman", "gruneisen_parameter": 0.41, "slope_cm-1_per_GPa": 3.1, "kinetic_energy_and_motion": "O 53%, Si 46%; stretches Si–O antisymmetrically"}, {"frequency_cm-1": 881, "symmetry": "B3u", "allowed_in": "infrared", "gruneisen_parameter": 0.77, "slope_cm-1_per_GPa": 6.0, "kinetic_energy_and_motion": "O 55%, Si 45%; stretches Si–O antisymmetrically"}, {"frequency_cm-1": 903, "symmetry": "B2g", "allowed_in": "Raman", "gruneisen_parameter": 0.77, "slope_cm-1_per_GPa": 6.1, "kinetic_energy_and_motion": "O 56%, Si 44%; stretches Si–O antisymmetrically"}], "bulk_modulus_GPa": 114, "percent_change_of_axes_for_1_percent_of_volume": {"a": 0.6, "b": 0.24, "c": 0.15}}, "ground_state": {"method": "r²SCAN", "program": "dft", "energy_above_hull_meV_per_atom": 0, "magnetic_order": "none"}, "notes_on_the_results": {"notes": ["The lines at 125, 178, 187 and 190 cm⁻¹ move too unevenly on the two sides to have a single slope. Squeezing and stretching give Grüneisen parameters of 1.78 and 0.49 at 125 cm⁻¹; 1.26 and 0.30 at 178 cm⁻¹; 1.79 and 0.96 at 187 cm⁻¹; 1.81 and 0.80 at 190 cm⁻¹. Any other figure for such a line is the mean of the two sides', and counts as no value.", "A separate calculation of its harmonic spectrum, by frozen waves, found no imaginary mode at its own wavevectors."]}, "run_times": {"this_property": ["r²SCAN relaxation in a fixed cell, 8 runs (52 atoms, 60 k-points): from 52 s (3 steps) to 1.9 min (7 steps) on 16 vCPUs (AMD EPYC), summing to 10 min.", "r²SCAN DFPT Γ-point phonons with their ground state, 3 runs (52 atoms, 12 k-points): 3.5 to 4.6 min each on 16 vCPUs (Intel Xeon), summing to 12 min.", "Together these used 6.0 vCPU-hours."]}}